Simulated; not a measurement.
{"formula": "Ca2Au3Ga4Bi", "space_group": "P-4m2", "property": "Mössbauer parameters", "of": {"nucleus": "197Au"}, "method": {"name": "r²SCAN", "program": "dft", "known_error": "Those of linear gold(I) were 11 to 38% too small, and those of square-planar gold(III) up to 1.9 mm/s off, most of all where the measured one is near zero."}, "notes": ["Spin–orbit coupling is left out, which can move the gradients at and beside Au and Bi. In our tests it moved some heavy elements' by next to nothing, and Bi's in Bi₂Se₃ by over half.", "The line was fitted to shifts from −1.47 to +2.45 mm/s, so one outside that range may be further off."], "caution": "Some of these results are doubtful; see the notes after them.", "structure": {"cell": {"a": 4.404, "c": 11.221}, "sites": [["Ca", "2g", 0, 0.5, 0.269], ["Au", "1a", 0, 0, 0], ["Au", "2g", 0, 0.5, 0.6242], ["Ga", "1c", 0.5, 0.5, 0.5], ["Ga", "1d", 0, 0, 0.5], ["Ga", "2g", 0, 0.5, 0.8447], ["Bi", "1b", 0.5, 0.5, 0]], "relaxed_in": "r²SCAN", "starting_structure": "a calculated one from the Alexandria database"}, "values": {"sites": {"Au1": {"isomer_shift_mm_per_s": null, "quadrupole_splitting_mm_per_s": -1.22, "Vzz_1e21_V_per_m2": -11.5, "asymmetry": 0, "Vzz_axis": "along c"}, "Au2": {"isomer_shift_mm_per_s": null, "quadrupole_splitting_mm_per_s": -0.25, "Vzz_1e21_V_per_m2": -2.38, "asymmetry": 0.03, "Vzz_axis": "along c (towards a neighbouring Ga)"}}}, "ground_state": {"method": "r²SCAN", "program": "dft", "energy_above_hull_meV_per_atom": 82, "magnetic_order": "none"}, "notes_on_the_results": {"notes": ["The parameters are for atoms at rest. Velocities are for the γ ray of 77.3 keV. The splitting has the sign of eQVzz, for the ground level's tabulated quadrupole moment Q of +547 mb (Stone, IAEA, INDC(NDS)-0833, 2021). A site's number counts its element's sites in the structure's order.", "At Au1 the isomer shift comes out as +2.80 mm/s.", "At Au2 the isomer shift comes out as +4.50 mm/s.", "At Au2, a coarser mesh of k-points changes the quadrupole splitting by 0.01 mm/s.", "By Löwdin's projections in the DFT code, Au1's d orbitals hold 9.66 electrons, and dxy + dx²−y² − (dxz + dyz)/2 − dz² is +0.02, with z along the axis of Vzz; Au2's d orbitals hold 9.55 electrons, and dxy + dx²−y² − (dxz + dyz)/2 − dz² is 0.00, with z along the axis of Vzz. These counts move charge from anions to cations, so they compare only between sites with like neighbours, and to about 0.03 electron. A positive imbalance makes Vzz more positive, but uneven p orbitals, which aren't counted, often outweigh it.", "The isomer shift is against a source in Pt, from the density at the nucleus by a straight line that is fitted to the measured shifts of 12 sites. It misses those by nearly a fifth of their range, so the shift isn't given as a value."]}, "run_times": {"this_property": ["r²SCAN single point with electric field gradients (10 atoms, 1,690 k-points): 53 s on 4 vCPUs (Intel Xeon).", "r²SCAN single point with electric field gradients on a coarser k-mesh as a check (10 atoms, 800 k-points): 42 s on 4 vCPUs (Intel Xeon).", "r²SCAN single point (10 atoms, 384 k-points): 38 s on 4 vCPUs (AMD EPYC).", "Together these used 8.9 vCPU-minutes."]}}